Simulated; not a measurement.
{"formula": "RbKHgZnAs2", "space_group": "P3m1", "property": "relaxed structure and formation energy", "method": {"name": "r²SCAN+rVV10", "program": "our DFT code"}, "notes": ["A learned potential took the relaxation's first steps, and DFT finished it. No distortion of lower symmetry was looked for, except any that an order of spins or orbitals brings, so the crystal may be unstable against one.", "The values with spin–orbit coupling rest on a further run, with no atom moved. All the others leave it out. In our tests on six compounds, our DFT code and VASP differed by 0.01 eV per atom on average in the coupling's effect on the formation energy.", "The hull is built from a list of measured and predicted phases of these elements, in the same method. Most of those were relaxed by a learned potential and then loosely by DFT, which in a few left the potential's cell as it was.", "A label such as As1 counts that element's sites, in the structure's order.", "Our list of phases has no other structure of this formula, so none was compared."], "caution": "Some of these results are doubtful; see the notes after them.", "values": {"formation_energy_eV_per_atom": -0.481, "energy_above_hull_meV_per_atom": 39, "cohesive_energy_eV_per_atom": 2.2, "band_gap_eV": 0.0, "states_at_fermi_level_per_eV_per_atom": 0.02, "unenhanced_sommerfeld_coefficient_mJ_per_K2_per_mol_of_atoms": 0.05, "density_g_per_cm3": 5.2, "volume_Å3_per_atom": 28.73, "magnetic_order": "none", "formation_energy_with_spin_orbit_eV_per_atom": -0.496, "band_gap_with_spin_orbit_eV": 0.0, "states_at_fermi_level_with_spin_orbit_per_eV_per_atom": 0.013, "dimensions_of_bonding": 3, "is_polar": true, "nearest_neighbours_Å": {"Hg–As": 2.54, "Zn–As": 2.54, "K–Zn": 3.52, "Rb–As": 3.67}, "neighbours": {"Rb": "6 As at 3.67 Å and 3 Zn at 3.68 Å", "K": "3 Zn at 3.52 Å, 6 As (3 at 3.53 and 3 at 3.59 Å) and 3 Hg at 3.53 Å [KAs₆ octahedron, angles 76 to 104°]", "Hg": "3 As at 2.54 Å and 3 K at 3.53 Å [HgAs₃ trigonal plane]", "Zn": "3 As at 2.54 Å and 3 K at 3.52 Å [ZnAs₃ trigonal plane]", "As1": "3 Zn at 2.54 Å, 3 K at 3.53 Å and 3 Rb at 3.67 Å [AsZn₃K₃Rb₃ tricapped trigonal prism]", "As2": "3 Hg at 2.54 Å, 3 K at 3.59 Å and 3 Rb at 3.67 Å [AsHg₃K₃Rb₃ tricapped trigonal prism]"}, "shortest_distances_of_other_pairs_Å": {"Rb–Hg": 3.73}, "lowest_mixture_of_other_formulas": [{"formula": "RbHgAs", "space_group": "P6_3/mmc", "share_of_atoms": 0.5, "formation_energy_eV_per_atom": -0.447, "structure_is_by_analogy": true}, {"formula": "KZnAs", "space_group": "P6_3/mmc", "share_of_atoms": 0.5, "formation_energy_eV_per_atom": -0.592, "structure_is_from": "the Materials Project"}], "energy_above_that_mixture_meV_per_atom": 39}, "structure": {"cell": {"a": 4.401, "c": 10.276}, "sites": [["Rb", "1a", 0, 0, 0], ["K", "1a", 0, 0, 0.4962], ["Hg", "1b", "1/3", "2/3", 0.7349], ["Zn", "1c", "2/3", "1/3", 0.2586], ["As", "1b", "1/3", "2/3", 0.2576], ["As", "1c", "2/3", "1/3", 0.7429]], "relaxed_in": "r²SCAN+rVV10", "before_relaxation": {"source": "a calculated one from the Open Quantum Materials Database", "space_group": "P3m1", "cell": {"a": 4.472, "c": 10.592}, "sites": [["Rb", "1a", 0, 0, 0], ["K", "1a", 0, 0, 0.4959], ["Hg", "1b", "1/3", "2/3", 0.7366], ["Zn", "1c", "2/3", "1/3", 0.2585], ["As", "1b", "1/3", "2/3", 0.2561], ["As", "1c", "2/3", "1/3", 0.7411]]}}, "notes_on_the_results": {"notes": ["The states at the Fermi level are averaged over about 0.1 eV. Its bands overlap so little that this average may be what gives it most of them, so they and the Sommerfeld coefficient are only rough.", "Through its 3 As, Hg shares corners with 6 Hg (Hg–As–Hg 120°). Through its 3 As, Zn shares corners with 6 Zn (Zn–As–Zn 120°). That count leaves out Rb and K.", "The formation energy is relative to bcc Rb, bcc K, solid Hg, hcp Zn and grey As.", "No lower state came from starting with parallel spins.", "Any gap is under 0.05 eV, as the valence and conduction bands touch or nearly do.", "With spin–orbit coupling any gap is at most 0.03 eV.", "Its bands, in r²SCAN+rVV10, touch or overlap only slightly, and that functional can close a real gap."], "on_the_method": {"known_error": "On compounds with a large volume per atom in our tests, it missed measured formation enthalpies by 0.06 eV per atom and volumes by 1.7% on average. Its competing phases and elements may have used any of our builds. Put on one zero, their energies agreed within 0.13 meV per atom in nine of ten, but about one magnetic run in fifty ended in another state."}}, "run_times": {"relaxation_and_ground_state": ["The learned potential PET-MAD, first guess at the structure, which DFT may not use (6 atoms): 13 s on 4 vCPUs (AMD EPYC).", "Our DFT code, r²SCAN+rVV10 single point, 5 runs (6 atoms): from 5 s (75 k-points, spin-polarised) to 10 s (605 k-points) on 4 vCPUs (AMD EPYC), summing to 36 s.", "Our DFT code, r²SCAN+rVV10 relaxation (6 atoms, 243 k-points, 5 steps): 12 s on 16 vCPUs (Intel Xeon).", "Our DFT code, r²SCAN+rVV10 single point with band energies, 2 runs (6 atoms, 243 k-points): 10 s (bands at 192 k-points) and 16 s (bands at 450 k-points) on 16 vCPUs (Intel Xeon).", "Our DFT code, r²SCAN+rVV10 single point with band energies, 2 runs (6 atoms, 243 k-points): 6 s (bands at 22 k-points) and 9 s (bands at 11 k-points) on 4 vCPUs.", "Our DFT code, r²SCAN+rVV10 single point with density of states (6 atoms, 144 k-points, 1,152-point k-mesh for the density of states): 28 s on 4 vCPUs (Intel Xeon).", "Our DFT code, r²SCAN+rVV10+SOC single point with density of states (6 atoms, 144 k-points, 1,152-point k-mesh for the density of states): 59 s on 16 vCPUs (Intel Xeon).", "Our DFT code, r²SCAN+rVV10+SOC single point with band energies (6 atoms, 144 k-points, bands at 10 k-points): 7 s on 16 vCPUs (Intel Xeon).", "Together these used 34 vCPU-minutes."]}}